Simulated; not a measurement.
{"formula": "KPbSb", "space_group": "P6_3mc", "property": "effective masses", "method": {"name": "r²SCAN+rVV10 without spin–orbit coupling or phonons, as the bare bands' conductivity masses, averaged over each edge's carriers at 300 K", "program": "The DFT code and BoltzTraP2 26.3.1", "known_error": "In our tests on two lead chalcogenides, of whose gaps spin–orbit coupling takes much, masses without it were about four times the measured ones or more."}, "notes": ["A carrier's mass is the harmonic mean over directions.", "The distance to the next band is the least at one k-point, among the states within 0.1 eV of the edge.", "Coordinates of k are in the reciprocal axes of the conventional cell.", "The remaining notes are on the crystal's structure and ground state.", "The ground state's two gaps alone don't show whether spin–orbit coupling has inverted the bands.", "Without spin–orbit coupling, the gap in r²SCAN+rVV10 of a compound of Pb, Bi or Po can be far wider than the real one, as it is in PbTe and Bi₂Te₃.", "With spin–orbit coupling a gap in r²SCAN+rVV10 is usually too narrow, unless the bands are inverted, so it needn't be nearer the real one than the gap without."], "caution": "Some of these results are doubtful; see the notes after them.", "structure": {"cell": {"a": 4.538, "c": 12.537}, "sites": [["K", "2b", "1/3", "2/3", 0], ["Pb", "2a", 0, 0, 0.2033], ["Sb", "2b", "1/3", "2/3", 0.319]], "relaxed_in": "r²SCAN+rVV10", "starting_structure": "a calculated one, made by putting other elements into a structure from the Materials Project or the Crystallography Open Database and relaxing it with the learned potential PET-OMat"}, "values": {"electron_mass_mₑ": 0.26, "electron_masses_by_direction_mₑ": {"in the ab plane": 0.21, "along c": 0.44}, "electron_density_of_states_mass_mₑ": 0.96, "effective_density_of_conduction_states_at_300_K_per_cm3": 2.4e+19, "conduction_bottom_at": "near k = (0.32, 0, 0)", "distance_to_the_next_conduction_band_eV": 0.13, "hole_mass_mₑ": 0.35, "hole_masses_by_direction_mₑ": {"in the ab plane": 0.43, "along c": 0.26}, "hole_density_of_states_mass_mₑ": 1.2, "effective_density_of_valence_states_at_300_K_per_cm3": 3.1e+19, "valence_top_at": "near k = (0.07, 0.04, 0)", "distance_to_the_next_valence_band_eV": 0.53}, "ground_state": {"method": "r²SCAN+rVV10", "program": "dft", "energy_above_hull_meV_per_atom": 0, "magnetic_order": "none"}, "notes_on_the_results": {"notes": ["Spin–orbit coupling, which is left out, takes much of HSE06's gap, so the real masses may be far from these, and even several times lighter.", "HSE06 puts the conduction bottom at Γ, so the electrons' masses may differ from these.", "Spin–orbit coupling may invert these bands, which would make these masses false."]}, "run_times": {"this_property": ["r²SCAN+rVV10 single point with band energies, 2 runs (6 atoms, 147 k-points): 11 s (bands at 36 k-points) and 11 s (bands at 2 k-points) on 4 vCPUs (Intel Xeon).", "r²SCAN+rVV10 single point with band energies, 5 runs (6 atoms, 147 k-points): from 6 s (bands at 118 k-points) to 10 s (bands at 320 k-points) on 16 vCPUs (AMD EPYC), summing to 40 s.", "BoltzTraP2, band interpolation and Boltzmann transport (6 atoms, 3 bands, 507 irreducible k-points): 23 s on 4 vCPUs (Intel Xeon).", "Together these used 14 vCPU-minutes."]}}